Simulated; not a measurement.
{"material": "PtSeS on ZrNI", "family": "stacked monolayers of unlike semiconductors", "design": {"first": "ZrNI", "second": "PtSeS"}, "what": "The band offsets of one monolayer on another. The barrier for an electron is the second sheet's conduction edge less the first's, and for a hole the first's valence edge less the second's. Where a sheet's two faces are of different elements, the one named last faces the other sheet. A polar sheet's free structure may be given either way up. No sheet's stability was tested. Structures are Cartesian, in Å.", "method": "Each free sheet is relaxed in r²SCAN+rVV10 within its structure type, after a rough relaxation in PBEsol. Its band edges against the vacuum are HSE06's, with r²SCAN's shift by spin–orbit coupling. A slightly strained common cell, relaxed in r²SCAN+rVV10, adds the dipole that joining makes. It stands for a twisted or incommensurate stack, on which the spacing and binding depend. The sheets' mixing of states and screening of each other are left out, as are excitons, and an alloy is one ordered cell. All is in VASP, without spin polarisation.", "check_against_measurements": {"summary": "No barrier for electrons was scored against a measurement in this family. Five between dichalcogenides of Mo, W or Pt were missed by 0.07 eV on average (Baranowski 2017, Li 2021, Catanzaro 2023, Zhao 2024, Zhang 2025). The one that was found for another sheet, from MoS₂ into BN, is converted from two measurements for holes that disagree (Xing 2020, Huberich 2026), and the calculation is 1.3 eV under their mean. The barrier for holes failed its check, mostly through doubtful measurements that it missed by up to 2.8 eV, as from WSe₂ into SnS₂ (Zribi 2019). It was 0.4 to 0.5 eV too small into BN from three dichalcogenides (Ulstrup 2019, Sushko 2020, Magorrian 2022), and 0.4 too large from MoSe₂ into PbI₂ (Xiao 2020). From WS₂ into GaS it is 0.97 eV, against 0.58 for stoichiometric GaS and 0.92 for a sulphur-poor film (Lu 2021). The least change below is a guess from those misses. No binding energy was checked.", "properties": {"barrier for electrons": {"bar": "unchecked", "least_change_taken_as_resolved": "0.6 eV"}}, "failed": {"barrier for holes": "an error in a change of 1.12 eV, against a bar of 0.35 and 1.07 for predicting no change, mostly through three doubtful measurements among nine"}}, "caution": "Some of these results are doubtful; see the notes after them.", "first": {"name": "ZrNI", "formula": "ZrNI", "structure_type": "like β-ZrNCl", "edges_against_the_facing_vacuum_eV": {"r2SCAN": {"valence": -5.432, "conduction": -4.397}, "HSE06": {"valence": -5.728, "conduction": -4.191}, "HSE06_with_spin_orbit_shift": {"valence": -5.343, "conduction": -4.175}}, "edges_in_this_cell's_zone": ["Γ", "K"], "gap_eV": 1.168, "least_direct_gap_eV": 2.398, "vacuum_rise_from_far_to_facing_side_eV": -0.0, "before_relaxing": {"symbols": ["I", "Zr", "N", "N", "Zr", "I"], "cell": [[3.62, 0.0, 0.0], [-1.81, 3.135012, 0.0], [0.0, 0.0, 21.206068]], "positions": [[1.81, 1.045004, 7.0], [0.0, 0.0, 9.303034], [-0.0, 2.090008, 9.753034], [0.0, 0.0, 11.453034], [-0.0, 2.090008, 11.903034], [1.81, 1.045004, 14.206068]]}, "relaxed": {"symbols": ["I", "Zr", "N", "N", "Zr", "I"], "cell": [[3.727446, 0.0, 0.0], [-1.863723, 3.228063, 0.0], [0.0, 0.0, 20.955264]], "positions": [[1.863723, 1.076021, 7.0], [0.0, -0.0, 9.203664], [0.0, 2.152042, 9.609057], [0.0, -0.0, 11.346207], [0.0, 2.152042, 11.7516], [1.863723, 1.076021, 13.955264]]}}, "second": {"name": "PtSeS", "formula": "PtSeS", "structure_type": "octahedra, like CdI₂", "edges_against_the_facing_vacuum_eV": {"r2SCAN": {"valence": -6.623, "conduction": -4.838}, "HSE06": {"valence": -6.923, "conduction": -4.655}, "HSE06_with_spin_orbit_shift": {"valence": -6.786, "conduction": -4.675}}, "edges_in_this_cell's_zone": ["Γ", "0.45 Å⁻¹ from Γ"], "gap_eV": 2.111, "least_direct_gap_eV": 2.29, "vacuum_rise_from_far_to_facing_side_eV": 0.744, "before_relaxing": {"symbols": ["S", "Pt", "Se"], "cell": [[3.4463, 0.0, 0.0], [-1.72315, 2.984583, 0.0], [0.0, 0.0, 16.970596]], "positions": [[-0.0, 1.989722, 7.0], [0.0, 0.0, 8.359818], [1.72315, 0.994861, 9.970596]]}, "relaxed": {"symbols": ["S", "Pt", "Se"], "cell": [[3.606292, 0.0, 0.0], [-1.803146, 3.12314, 0.0], [0.0, 0.0, 16.576884]], "positions": [[-0.0, 2.082093, 7.0], [-0.0, 0.0, 8.224162], [1.803146, 1.041047, 9.576884]]}}, "alignment": "type II, with electrons in PtSeS and holes in ZrNI, 0.85 eV apart", "barriers_from_first_into_second_eV": {"electron": -0.318, "hole": 1.262}, "stack": {"principal_strains": [[-0.0161, -0.0161], [0.0169, 0.0169]], "spacing_A": 3.542, "rigid_binding_meV_per_A2": 15.04, "rise_of_second_sheet_by_the_dipole_eV": 0.182, "before_relaxing": {"symbols": ["I", "Zr", "N", "N", "Zr", "I", "I", "Zr", "N", "N", "Zr", "I", "I", "Zr", "N", "N", "Zr", "I", "I", "Zr", "N", "N", "Zr", "I", "I", "Zr", "N", "N", "Zr", "I", "I", "Zr", "N", "N", "Zr", "I", "I", "Zr", "N", "N", "Zr", "I", "S", "Pt", "Se", "S", "Pt", "Se", "S", "Pt", "Se", "S", "Pt", "Se", "S", "Pt", "Se", "S", "Pt", "Se", "S", "Pt", "Se"], "cell": [[9.702947, 0.0, 0.0], [4.851473, 8.402998, 0.0], [0.0, 0.0, 27.069148]], "positions": [[7.623744, 5.201856, 7.0], [8.316811, 7.20257, 9.203664], [9.702946, 5.601999, 9.609057], [8.316811, 7.20257, 11.346207], [9.702946, 5.601999, 11.7516], [7.623744, 5.201856, 13.955264], [11.089082, 4.001428, 7.0], [11.782149, 6.002142, 9.203664], [3.465338, 4.401571, 9.609057], [11.782149, 6.002142, 11.346207], [3.465338, 4.401571, 11.7516], [11.089082, 4.001428, 13.955264], [4.851473, 2.800999, 7.0], [5.544541, 4.801713, 9.203664], [6.930676, 3.201142, 9.609057], [5.544541, 4.801713, 11.346207], [6.930676, 3.201142, 11.7516], [4.851473, 2.800999, 13.955264], [8.316812, 1.600571, 7.0], [9.009879, 3.601285, 9.203664], [10.396014, 2.000714, 9.609057], [9.009879, 3.601285, 11.346207], [10.396014, 2.000714, 11.7516], [8.316812, 1.600571, 13.955264], [2.079203, 0.400143, 7.0], [2.77227, 2.400857, 9.203664], [4.158406, 0.800286, 9.609057], [2.77227, 2.400857, 11.346207], [4.158406, 0.800286, 11.7516], [2.079203, 0.400143, 13.955264], [10.396014, 7.602713, 7.0], [6.237609, 1.200428, 9.203664], [12.475217, 8.002856, 9.609057], [6.237609, 1.200428, 11.346207], [12.475217, 8.002856, 11.7516], [10.396014, 7.602713, 13.955264], [4.158405, 6.402285, 7.0], [0.0, 0.0, 9.203664], [6.237608, 6.802427, 9.609057], [0.0, 0.0, 11.346207], [6.237608, 6.802427, 11.7516], [4.158405, 6.402285, 13.955264], [10.012947, 5.771999, 17.492264], [11.399082, 7.37257, 18.716426], [9.319878, 7.772713, 20.069148], [9.319879, 2.170714, 17.492264], [10.706014, 3.771285, 18.716426], [8.626811, 4.171428, 20.069148], [6.547609, 4.571571, 17.492264], [7.933744, 6.172142, 18.716426], [5.85454, 6.572284, 20.069148], [5.854541, 0.970286, 17.492264], [7.240676, 2.570857, 18.716426], [5.161473, 2.970999, 20.069148], [3.082271, 3.371143, 17.492264], [4.468405, 4.971713, 18.716426], [12.092149, 5.371856, 20.069148], [7.240676, 8.172856, 17.492264], [3.775338, 1.370428, 18.716426], [1.696135, 1.770571, 20.069148], [13.478285, 6.972428, 17.492264], [0.31, 0.17, 18.716426], [7.933744, 0.570143, 20.069148]]}, "relaxed": {"symbols": ["I", "Zr", "N", "N", "Zr", "I", "I", "Zr", "N", "N", "Zr", "I", "I", "Zr", "N", "N", "Zr", "I", "I", "Zr", "N", "N", "Zr", "I", "I", "Zr", "N", "N", "Zr", "I", "I", "Zr", "N", "N", "Zr", "I", "I", "Zr", "N", "N", "Zr", "I", "S", "Pt", "Se", "S", "Pt", "Se", "S", "Pt", "Se", "S", "Pt", "Se", "S", "Pt", "Se", "S", "Pt", "Se", "S", "Pt", "Se"], "cell": [[9.702947, 0.0, 0.0], [4.851473, 8.402998, 0.0], [0.0, 0.0, 27.086614]], "positions": [[7.623531, 5.201948, 7.0], [8.317609, 7.202587, 9.22249], [9.701817, 5.601576, 9.640684], [8.318049, 7.203442, 11.392691], [9.702221, 5.602273, 11.814796], [7.630516, 5.206467, 14.034063], [11.088641, 4.001434, 7.000103], [11.781222, 6.001351, 9.223005], [3.465868, 4.402636, 9.640029], [11.779754, 6.000918, 11.393837], [3.465572, 4.401513, 11.812286], [11.086313, 4.001216, 14.04308], [4.851176, 2.800948, 7.000476], [5.544824, 4.800822, 9.22161], [6.930874, 3.199886, 9.639949], [5.545788, 4.799104, 11.391339], [6.929553, 3.200881, 11.811917], [4.853334, 2.801956, 14.043877], [8.31653, 1.600541, 7.000403], [9.009414, 3.601743, 9.222871], [10.396137, 2.001468, 9.640816], [9.009139, 3.60122, 11.394013], [10.395553, 2.00028, 11.811327], [8.309965, 1.595096, 14.031316], [2.078985, 0.40013, 7.000333], [2.772495, 2.401384, 9.222053], [4.157238, 0.80086, 9.639984], [2.773695, 2.402835, 11.392505], [4.15785, 0.801194, 11.811992], [2.073842, 0.408267, 14.019821], [10.395838, 7.602452, 7.000089], [6.236431, 1.200581, 9.221733], [12.473888, 8.002136, 9.640787], [6.235469, 1.200752, 11.392277], [12.474279, 8.002963, 11.810812], [10.39527, 7.601496, 14.041407], [4.158171, 6.402281, 7.000364], [-0.000388, 0.000222, 9.222178], [6.238158, 6.802147, 9.640425], [-0.001521, 0.00021, 11.389167], [6.23747, 6.802425, 11.809029], [4.163581, 6.395175, 14.019355], [10.0128, 5.769573, 17.567237], [11.396416, 7.374639, 18.767413], [9.317841, 7.771445, 20.083919], [9.3298, 2.174942, 17.576524], [10.708709, 3.772517, 18.768196], [8.628596, 4.167532, 20.085434], [6.541628, 4.56846, 17.574573], [7.935019, 6.168425, 18.768107], [5.857005, 6.570464, 20.085161], [5.856438, 0.971046, 17.568527], [7.241773, 2.570111, 18.763653], [5.163618, 2.971337, 20.081192], [3.081304, 3.372624, 17.570654], [4.466826, 4.972357, 18.768166], [12.089821, 5.374669, 20.086614], [7.244442, 8.166054, 17.583929], [3.777988, 1.370395, 18.765659], [1.700294, 1.773036, 20.086149], [13.47349, 6.978486, 17.583651], [0.312001, 0.171159, 18.771009], [7.932627, 0.571872, 20.083641]]}}, "notes_on_the_results": {"warnings": ["One barrier is too near zero for this method to settle the type of alignment."]}, "run_times": ["r²SCAN+rVV10 relaxation of a free sheet in VASP, on 9×9 k-points, 2 runs (3 to 6 atoms): 334 to 434 s each on 16 vCPUs (AMD EPYC, Intel Xeon).", "r²SCAN and HSE06 bands of a free sheet in VASP, on 12×12 k-points (6 atoms): 520 s on 16 vCPUs (AMD EPYC).", "r²SCAN bands of a free sheet with spin–orbit coupling in VASP, on 24×24 k-points (6 atoms): 272 s on 16 vCPUs (Intel Xeon).", "r²SCAN and HSE06 bands of a free sheet in VASP, on 18×18 k-points (3 atoms): 274 s on 16 vCPUs (AMD EPYC).", "r²SCAN bands of a free sheet with spin–orbit coupling in VASP, on 36×36 k-points (3 atoms): 374 s on 16 vCPUs (Intel Xeon).", "r²SCAN+rVV10 search for the stack's spacing in VASP, on 3×3 k-points (63 atoms): 954 s on 16 vCPUs (Intel Xeon).", "r²SCAN+rVV10 relaxation of the stack in VASP, on 3×3 k-points (63 atoms): 3,892 s on 16 vCPUs (AMD EPYC).", "r²SCAN+rVV10 energy and dipole of the stack in VASP, on 3×3 k-points (63 atoms): 1,749 s on 16 vCPUs (AMD EPYC).", "r²SCAN+rVV10 energy and dipole of the stack's lower sheet in VASP, on 3×3 k-points (42 atoms): 1,379 s on 16 vCPUs (AMD EPYC).", "r²SCAN+rVV10 energy and dipole of the stack's upper sheet in VASP, on 3×3 k-points (21 atoms): 427 s on 16 vCPUs (AMD EPYC)."]}